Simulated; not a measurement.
{"formula": "NpCo2Ge2", "space_group": "I4/mmm", "property": "orbital make-up of the electronic states", "method": {"name": "r²SCAN, with Löwdin's projections of the states", "program": "our DFT code", "known_error": "In our tests on 61 crystals, our DFT code and VASP agreed within 0.05 eV on a centre and 1 point on a share nine times in ten, but another choice of orbitals often changes a share by 10 to 60% of itself, and typically moves a centre by 0.1 eV, or by 0.3 for an early metal's d and 0.7 for a metal's p."}, "notes": ["Our DFT code projects the states on free atoms' orbitals, made orthogonal by Löwdin's method, and our own script averages over energy, so counts and shares are approximate.", "A shell's centre is the mean energy of the middle 80% of its filled states, over all its element's atoms, and its marks are the means around their 10% and 90% points. Its count includes its share of the bonds, so a formally empty shell has one too.", "Energies are from the Fermi level, and states are counted down to −12 eV, or −17 for Np 6d, Ge 4s and Ge 4p. A shell may have gaps between its marks, so its centre is a mean and needn't be a level. Weight in a distant band can pull a mark far out, and the centre too.", "In reality the 5f states of Np are much changed by spin–orbit coupling and by correlation, which are left out, so their figures are only a rough guide.", "Densities of states are of both spins, and are converged to about 5%, except beside narrow peaks and in dips. Those at the Fermi level are averaged over about 0.1 eV, so beside a steep edge they take in its tail.", "The rest of the states lies in shells that aren't named, such as most elements' outer s, or in no orbital, as between the atoms. Most metals' empty p shells aren't projected on, so their neighbours' counts and shares take in part of that weight.", "The d shell of Np is wide enough to take in part of the neighbours' states, so its weight in the filled states and at the Fermi level can be too high.", "The remaining notes are on the crystal's structure and ground state.", "A partly filled 5f shell has several states in r²SCAN, and a calculation can end in one that is up to 0.1 eV per atom above the lowest, with another gap and another ranking of the magnetic orders. In our tests, r²SCAN's volumes for metals with moments on uranium, plutonium or americium ran from 6% too small to 15% too large.", "The ground state's moments on neptunium are the spins alone, without the orbital moments that spin–orbit coupling brings. The real moments on neptunium, and their order, may be quite different, and in many such metals they vanish.", "DFT can miss strong correlation in the 5f bands of neptunium, so the real states at the Fermi level may be quite different.", "r²SCAN can give a metal moments that are too large, or that the real one lacks, and can choose the wrong order."], "caution": "The crystal's structure or ground state is in some doubt; see the notes after the results.", "values": {"filled_shells": {"Np 6d": {"electrons_per_atom": 2.6, "centre_eV": -3.08, "lower_mark_eV": -9.1, "upper_mark_eV": -0.5}, "Np 5f": {"electrons_per_atom": 4.1, "centre_eV": -0.97, "lower_mark_eV": -1.9, "upper_mark_eV": -0.5}, "Co 3d": {"electrons_per_atom": 7.9, "centre_eV": -2.04, "lower_mark_eV": -3.7, "upper_mark_eV": -0.7}, "Ge 4s": {"electrons_per_atom": 1.3, "centre_eV": -9.31, "lower_mark_eV": -10.8, "upper_mark_eV": -5.2}, "Ge 4p": {"electrons_per_atom": 2.9, "centre_eV": -3.47, "lower_mark_eV": -6.1, "upper_mark_eV": -1.2}}, "states_at_the_fermi_level_per_eV_per_atom": 0.51, "mean_states_per_eV_per_atom_in_ranges_from_the_fermi_level": {"−1.5 to 0 eV": 1.49, "−0.3 to 0 eV": 0.67, "0 to 0.3 eV": 0.46, "0 to 1.5 eV": 0.9}, "shares_at_the_fermi_level_percent": {"Co 3d": 48, "Np 5f": 16, "Np 6d": 15, "Ge 4p": 14, "Ge 4s": 2, "the rest": 5}, "states_at_the_fermi_level_per_eV_per_atom_of_its_element": {"Np 6d": 0.38, "Np 5f": 0.42, "Co 3d": 0.6, "Ge 4s": 0.024, "Ge 4p": 0.17}}, "structure": {"cell": {"a": 4.082, "c": 9.753}, "sites": [["Np", "2a", 0, 0, 0], ["Co", "4d", 0, 0.5, 0.25], ["Ge", "4e", 0, 0, 0.3682]], "relaxed_in": "r²SCAN", "starting_structure": "a calculated one from the Materials Project"}, "ground_state": {"method": "r²SCAN", "program": "our DFT code", "energy_above_hull_meV_per_atom": 0, "magnetic_order": "antiferromagnetic"}, "notes_on_the_results": {"notes": ["Within 1.5 eV of the Fermi level the density of states, per eV and atom and averaged over about 0.1 eV, is highest (2.34) at −1.05 eV. It stays above half of that from −1.93 to −0.58 eV, which reaches beyond those 1.5 eV. Within 1.5 eV of the Fermi level it is lowest (0.44) at +0.25 eV.", "The remaining notes are on the crystal's structure and ground state.", "In its magnetic order, a distortion strains the crystal by up to 1.6% and shifts atoms by up to 0.02 Å, which is averaged out in the structure that is given."]}, "run_times": {"this_property": ["Our DFT code, r²SCAN single point with density of states (10 atoms, 294 k-points, 2,156-point k-mesh for the density of states, spin-polarised): 8.3 min on 16 vCPUs (AMD EPYC)."]}}